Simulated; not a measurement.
{"material": "amorphous Mg₂Sc₂O₅ on monolayer WS₂", "family": "amorphous insulators on monolayer channels", "design": {"channel": "WS2", "host": "Mg", "guest": "Sc", "share": 0.5, "nitrogen": 0}, "what": "one periodic stack of amorphous Mg₂Sc₂O₅ and monolayer WS₂, with two interfaces", "formula": "Mg28Sc28W12H8O74S24", "method": "A stack is periodic, with one perfect trigonal prismatic sheet of 12 formula units between the two faces of a film of the insulator. The film was melted and quenched alone by the learned potential PET-MAD, with every mass set to 25 u, and four hydrogens on each face, which extra anions balance (two H₂O in an oxide). Restraints kept it within 21 Å, the anions apart, and each hydrogen on an anion near its face. That potential, with D3's dispersion, laid the sheet on the film and set the stack's height. Then r²SCAN+rVV10 relaxed its atoms for up to about eight steps at Γ, and r²SCAN at one other k-point lined up the sheet and the film's middle by the potentials at their atoms. The insulator's edges are medians over 6 cells of the glass alone, which PET-MAD quenched and r²SCAN relaxed. They are from PBE0 with 1/ε∞ of exact exchange, in one snapshot of PET-MAD's zero-point and 300 K vibrations. The sheet is cut from the 2H crystal, as r²SCAN+rVV10 relaxes that. Its edges are the free sheet's in HSE06, each moved as spin–orbit coupling moves r²SCAN's. The code is our DFT code, but for the crystal, the spin–orbit shifts and the glass's ε∞, which are VASP's.", "check_against_measurements": {"summary": "This method failed its check, against 20 barriers for holes by photoemission on MoS₂ and WS₂ of one or more layers. A change of insulator was 1.31 eV off (root mean square), where 0.5 was allowed and predicting no change gives 1.28. The values were 1.0 eV off, and the worst, one each of TiO₂ and ZnO, 2.5 eV. Three changes of channel on silica were 0.95 eV off, against 0.57. Six conduction edges by internal photoemission were from 0.4 eV too low to 1.4 eV too high. These figures are from before hydrogen was tethered to the anions in the melt. The channel's gap, which the barrier for electrons subtracts, is unchecked, as are the density, the permittivity and the bonds.", "properties": {}}, "caveats": ["The barriers rest on the dipoles of the film's faces, which the potential and the assumed amount of hydrogen set, and the standard errors leave that out. The potential feels no long-range field, and nothing keeps a film unpolarised. So a stack's barriers are for the film's middle, between faces whose own can differ by 2 eV. An insulator that is grown on a sheet may meet it quite differently, and its screening of the sheet's gap isn't included.", "A stack has a gap if r²SCAN gives it over 0.3 eV at its one k-point. The others are averaged in, and the mean is unsound if they are the majority.", "By our own rule, a cell is partly crystallised if its cations' strongest Bragg peak is over half a perfect crystal's. Glassy ones have 0.15 to 0.4 of it, and some lie between.", "The hybrid's gaps of these glasses can miss those of real films by about 2 eV either way. Silica's is 9.9 eV against a measured 8.9 (Afanas'ev and Stesmans, 2000).", "The quick quench leaves defects in some films, such as molecules of water, or silicon with under four anions."], "this_stack": {"electron_barrier_ev": 2.175, "hole_barrier_ev": 1.504, "r2scan_gap_at_one_k_point_ev": 2.347}, "mean_of_all_stacks": {"electron_barrier_ev": 2.546, "hole_barrier_ev": 1.136, "percent_with_a_gap": 100.0}, "partly_crystallised": false, "strongest_bragg_peak_of_the_cations": 0.304, "closest_pair_across_without_hydrogen": {"atoms": "S–O", "angstrom": 2.86}, "hydrogens_on_no_anion": 0, "oxygens_with_two_or_more_hydrogens": 0, "quench_ps": 15.0, "structure_from_learned_potential": {"lattice_angstrom": [[10.97, 0.0, 0.0], [-5.485, 9.5, 0.0], [0.0, 0.0, 23.693]], "sites_fractional": [["W", 0.1442, 0.6528, 0.0635], ["S", 0.8091, 0.3186, 0.9962], ["S", 0.8098, 0.3193, 0.127], ["W", 0.3093, 0.9853, 0.0639], ["S", 0.9794, 0.6535, 0.9974], ["S", 0.9761, 0.6524, 0.1289], ["W", 0.1442, 0.1521, 0.0623], ["S", 0.8115, 0.8205, 0.9968], ["S", 0.8082, 0.8171, 0.1276], ["W", 0.3101, 0.4857, 0.0623], ["S", 0.9757, 0.1518, 0.9968], ["S", 0.9773, 0.1545, 0.1268], ["W", 0.4767, 0.8191, 0.0627], ["S", 0.1442, 0.4874, 0.9963], ["S", 0.1435, 0.4853, 0.1288], ["W", 0.4763, 0.3179, 0.0624], ["S", 0.1439, 0.9851, 0.9969], ["S", 0.1426, 0.9866, 0.1293], ["W", 0.6432, 0.6528, 0.0616], ["S", 0.3105, 0.3187, 0.9963], ["S", 0.3102, 0.319, 0.1283], ["W", 0.809, 0.9853, 0.0624], ["S", 0.4769, 0.6532, 0.996], ["S", 0.4775, 0.6524, 0.128], ["W", 0.6425, 0.1516, 0.0625], ["S", 0.3101, 0.8198, 0.9975], ["S", 0.311, 0.8194, 0.1296], ["W", 0.8114, 0.4865, 0.0622], ["S", 0.4746, 0.1497, 0.9977], ["S", 0.4778, 0.1537, 0.1291], ["W", 0.9776, 0.8195, 0.063], ["S", 0.6439, 0.4858, 0.9967], ["S", 0.6442, 0.4865, 0.1277], ["W", 0.9773, 0.3209, 0.0618], ["S", 0.643, 0.9856, 0.9964], ["S", 0.6439, 0.986, 0.1286], ["Mg", 0.4696, 0.655, 0.472], ["Mg", 0.8158, 0.7222, 0.6923], ["Sc", 0.7611, 0.7393, 0.8211], ["O", 0.356, 0.2398, 0.8184], ["Sc", 0.1533, 0.1295, 0.7966], ["O", 0.5555, 0.3605, 0.2971], ["Sc", 0.6022, 0.9363, 0.8175], ["O", 0.0148, 0.8645, 0.6898], ["O", 0.0676, 0.2829, 0.4257], ["O", 0.9946, 0.5337, 0.4695], ["O", 0.2484, 0.1503, 0.7135], ["Mg", 0.2904, 0.4371, 0.5609], ["Mg", 0.8235, 0.1418, 0.6164], ["Mg", 0.3688, 0.9848, 0.4686], ["O", 0.9717, 0.9398, 0.8067], ["O", 0.3399, 0.5699, 0.7921], ["O", 0.8558, 0.3004, 0.3713], ["O", 0.7903, 0.7907, 0.615], ["O", 0.5815, 0.1579, 0.3511], ["O", 0.7155, 0.4069, 0.4979], ["O", 0.6677, 0.7184, 0.7411], ["O", 0.8447, 0.6909, 0.8908], ["Sc", 0.9063, 0.1983, 0.7382], ["Sc", 0.4661, 0.646, 0.724], ["Sc", 0.7172, 0.8092, 0.4074], ["O", 0.297, 0.2968, 0.6096], ["Sc", 0.6846, 0.2542, 0.4334], ["Sc", 0.246, 0.8798, 0.3095], ["O", 0.5893, 0.2823, 0.8924], ["O", 0.4986, 0.7503, 0.6492], ["O", 0.6657, 0.8104, 0.5068], ["Sc", 0.2696, 0.3476, 0.4158], ["O", 0.517, 0.2129, 0.6569], ["O", 0.1334, 0.5354, 0.3355], ["O", 0.118, 0.638, 0.5926], ["Sc", 0.7255, 0.3174, 0.68], ["O", 0.3253, 0.3446, 0.4962], ["Sc", 0.1876, 0.6153, 0.5106], ["Mg", 0.0443, 0.4478, 0.4086], ["O", 0.4155, 0.1338, 0.5269], ["Mg", 0.4045, 0.4378, 0.8101], ["O", 0.5622, 0.5217, 0.5719], ["Mg", 0.1056, 0.7983, 0.5617], ["Mg", 0.7155, 0.4876, 0.8842], ["O", 0.3901, 0.4835, 0.3527], ["Sc", 0.434, 0.1661, 0.7612], ["Mg", 0.8931, 0.7091, 0.3444], ["Mg", 0.9994, 0.2129, 0.5016], ["Mg", 0.8918, 0.0316, 0.8594], ["O", 0.3565, 0.9109, 0.6439], ["Mg", 0.5002, 0.3862, 0.6411], ["O", 0.0864, 0.163, 0.8756], ["O", 0.6486, 0.3241, 0.761], ["O", 0.6094, 0.5923, 0.4433], ["O", 0.7201, 0.5096, 0.6648], ["O", 0.125, 0.6631, 0.7775], ["Mg", 0.0398, 0.8163, 0.7686], ["Sc", 0.3376, 0.6326, 0.3584], ["O", 0.7133, 0.7064, 0.3312], ["O", 0.5177, 0.7788, 0.4053], ["Mg", 0.483, 0.0792, 0.5937], ["O", 0.2256, 0.5083, 0.6733], ["O", 0.1173, 0.2847, 0.7647], ["O", 0.4451, 0.4408, 0.7159], ["Mg", 0.5324, 0.4066, 0.4936], ["O", 0.9397, 0.3937, 0.7265], ["O", 0.8487, 0.0031, 0.4433], ["Sc", 0.591, 0.7207, 0.5846], ["O", 0.2816, 0.97, 0.3898], ["O", 0.6028, 0.5339, 0.8312], ["O", 0.3897, 0.8242, 0.3163], ["Mg", 0.8826, 0.3901, 0.5312], ["O", 0.2676, 0.5564, 0.4383], ["O", 0.3784, 0.6418, 0.5477], ["Sc", 0.6949, 0.014, 0.506], ["O", 0.8536, 0.6481, 0.766], ["Sc", 0.9072, 0.1474, 0.375], ["Sc", 0.1119, 0.0968, 0.2866], ["O", 0.9075, 0.7104, 0.5333], ["O", 0.732, 0.9711, 0.3406], ["Sc", 0.8492, 0.5934, 0.459], ["O", 0.8489, 0.4315, 0.8529], ["Sc", 0.0993, 0.9784, 0.4085], ["O", 0.8457, 0.3375, 0.6103], ["Sc", 0.2182, 0.9737, 0.6744], ["O", 0.0211, 0.2127, 0.3026], ["Mg", 0.0063, 0.3766, 0.291], ["O", 0.0901, 0.3927, 0.5487], ["Sc", 0.5855, 0.5058, 0.3655], ["O", 0.8162, 0.2206, 0.4868], ["Sc", 0.8933, 0.8927, 0.5129], ["O", 0.2813, 0.0624, 0.2787], ["Mg", 0.5485, 0.942, 0.674], ["O", 0.4159, 0.8255, 0.8662], ["Mg", 0.1556, 0.4974, 0.7558], ["O", 0.6247, 0.0188, 0.5832], ["O", 0.9431, 0.9767, 0.2313], ["O", 0.4953, 0.3132, 0.4133], ["Mg", 0.8058, 0.8845, 0.2897], ["O", 0.7996, 0.1258, 0.8153], ["O", 0.8561, 0.3886, 0.2564], ["O", 0.0991, 0.0449, 0.4861], ["O", 0.7242, 0.1204, 0.6922], ["Mg", 0.3095, 0.7084, 0.6246], ["O", 0.5113, 0.0632, 0.8082], ["Sc", 0.3147, 0.8217, 0.7925], ["Mg", 0.7649, 0.5956, 0.5889], ["O", 0.0548, 0.7128, 0.3107], ["Sc", 0.4062, 0.1794, 0.3485], ["O", 0.7819, 0.5095, 0.3762], ["O", 0.2364, 0.8134, 0.5025], ["O", 0.7074, 0.8659, 0.8602], ["O", 0.4817, 0.8424, 0.7485], ["O", 0.9885, 0.9299, 0.333], ["Sc", 0.2533, 0.1538, 0.5445], ["Mg", 0.9246, 0.5241, 0.7833], ["O", 0.2134, 0.1708, 0.3684], ["Mg", 0.7315, 0.3463, 0.3192], ["O", 0.1373, 0.9808, 0.5947], ["Sc", 0.2156, 0.3052, 0.6854], ["O", 0.2477, 0.9518, 0.7644], ["O", 0.9077, 0.7909, 0.427], ["Mg", 0.6458, 0.5039, 0.7502], ["O", 0.9913, 0.162, 0.6656], ["Mg", 0.0475, 0.4532, 0.6296], ["Mg", 0.9683, 0.9803, 0.6329], ["Sc", 0.7005, 0.2474, 0.8313], ["O", 0.8966, 0.0549, 0.5578], ["Sc", 0.5526, 0.9605, 0.3647], ["O", 0.5636, 0.037, 0.4488], ["H", 0.9287, 0.0255, 0.2006], ["H", 0.0741, 0.6329, 0.3189], ["H", 0.8355, 0.3846, 0.2169], ["H", 0.5316, 0.3707, 0.2591], ["H", 0.1255, 0.2488, 0.8967], ["H", 0.4013, 0.7345, 0.8771], ["H", 0.4904, 0.2411, 0.8838], ["H", 0.9391, 0.7294, 0.9041]]}, "structure_after_r2scan": {"lattice_angstrom": [[10.97, 0.0, 0.0], [-5.485, 9.5, 0.0], [0.0, 0.0, 23.693]], "sites_fractional": [["W", 0.1093, 0.6318, 0.0628], ["S", 0.7746, 0.2985, 0.9947], ["S", 0.774, 0.2978, 0.1265], ["W", 0.2745, 0.9649, 0.0617], ["S", 0.9449, 0.6326, 0.997], ["S", 0.9411, 0.6316, 0.1286], ["W", 0.1086, 0.1315, 0.0605], ["S", 0.7753, 0.7993, 0.9954], ["S", 0.7735, 0.7981, 0.128], ["W", 0.275, 0.4649, 0.0615], ["S", 0.9397, 0.1309, 0.9948], ["S", 0.9417, 0.1342, 0.1255], ["W", 0.4414, 0.7988, 0.0615], ["S", 0.1094, 0.467, 0.995], ["S", 0.1082, 0.4637, 0.1282], ["W", 0.4413, 0.2978, 0.061], ["S", 0.1074, 0.9637, 0.9948], ["S", 0.1089, 0.9661, 0.1275], ["W", 0.6084, 0.6331, 0.0614], ["S", 0.2753, 0.2988, 0.9947], ["S", 0.2746, 0.2973, 0.1274], ["W", 0.7732, 0.9643, 0.0614], ["S", 0.4414, 0.6323, 0.995], ["S", 0.4414, 0.632, 0.1277], ["W", 0.6072, 0.1314, 0.0608], ["S", 0.274, 0.7978, 0.9957], ["S", 0.2759, 0.7996, 0.1285], ["W", 0.7753, 0.4655, 0.0613], ["S", 0.4396, 0.1299, 0.995], ["S", 0.4417, 0.1321, 0.1276], ["W", 0.9412, 0.7987, 0.0621], ["S", 0.6087, 0.4669, 0.9955], ["S", 0.6078, 0.465, 0.1274], ["W", 0.9417, 0.3002, 0.0606], ["S", 0.6073, 0.9645, 0.9946], ["S", 0.6077, 0.9656, 0.1277], ["Mg", 0.48, 0.6625, 0.4718], ["Mg", 0.8241, 0.7295, 0.6939], ["Sc", 0.7682, 0.7432, 0.8226], ["O", 0.3643, 0.2421, 0.8201], ["Sc", 0.1625, 0.1322, 0.7976], ["O", 0.5644, 0.3652, 0.2965], ["Sc", 0.6105, 0.9381, 0.8172], ["O", 0.0237, 0.8714, 0.6915], ["O", 0.0816, 0.2886, 0.4255], ["O", 0.0041, 0.5378, 0.4695], ["O", 0.2595, 0.1567, 0.7149], ["Mg", 0.3016, 0.4438, 0.5618], ["Mg", 0.8327, 0.1463, 0.6171], ["Mg", 0.3804, 0.9914, 0.4686], ["O", 0.9826, 0.9415, 0.8101], ["O", 0.3477, 0.5735, 0.7934], ["O", 0.8697, 0.3068, 0.3703], ["O", 0.8, 0.7972, 0.616], ["O", 0.5921, 0.1678, 0.3535], ["O", 0.7229, 0.409, 0.4962], ["O", 0.6772, 0.7288, 0.7433], ["O", 0.8458, 0.6904, 0.8943], ["Sc", 0.9163, 0.2039, 0.7387], ["Sc", 0.4739, 0.6507, 0.7251], ["Sc", 0.7278, 0.8153, 0.4078], ["O", 0.3077, 0.3029, 0.6107], ["Sc", 0.703, 0.2613, 0.4332], ["Sc", 0.253, 0.8841, 0.3105], ["O", 0.5948, 0.283, 0.8941], ["O", 0.5081, 0.7553, 0.6501], ["O", 0.6784, 0.8172, 0.5066], ["Sc", 0.2855, 0.3521, 0.4149], ["O", 0.5278, 0.2189, 0.6572], ["O", 0.1443, 0.541, 0.335], ["O", 0.1283, 0.6443, 0.5932], ["Sc", 0.7354, 0.3232, 0.6806], ["O", 0.3332, 0.3499, 0.4974], ["Sc", 0.1984, 0.6214, 0.5106], ["Mg", 0.0591, 0.454, 0.4088], ["O", 0.4251, 0.1389, 0.5272], ["Mg", 0.4106, 0.4399, 0.811], ["O", 0.5727, 0.5296, 0.5722], ["Mg", 0.1162, 0.8046, 0.5621], ["Mg", 0.7189, 0.4877, 0.8832], ["O", 0.399, 0.4914, 0.3513], ["Sc", 0.4429, 0.1703, 0.7622], ["Mg", 0.9011, 0.7127, 0.345], ["Mg", 0.0134, 0.2208, 0.5017], ["Mg", 0.901, 0.0374, 0.8595], ["O", 0.3655, 0.9172, 0.6445], ["Mg", 0.5107, 0.3929, 0.6418], ["O", 0.0934, 0.1751, 0.8759], ["O", 0.6568, 0.3271, 0.7623], ["O", 0.6185, 0.5988, 0.4429], ["O", 0.7297, 0.5162, 0.6662], ["O", 0.1332, 0.6694, 0.7794], ["Mg", 0.0494, 0.8196, 0.7695], ["Sc", 0.3478, 0.64, 0.3581], ["O", 0.7226, 0.7115, 0.331], ["O", 0.5285, 0.7866, 0.4052], ["Mg", 0.4934, 0.0846, 0.5938], ["O", 0.2358, 0.5137, 0.6745], ["O", 0.1265, 0.2884, 0.7657], ["O", 0.455, 0.446, 0.7175], ["Mg", 0.5414, 0.4136, 0.493], ["O", 0.948, 0.3987, 0.7285], ["O", 0.8627, 0.0083, 0.4431], ["Sc", 0.6013, 0.729, 0.5847], ["O", 0.2913, 0.9775, 0.39], ["O", 0.6088, 0.5366, 0.8315], ["O", 0.3996, 0.8334, 0.3167], ["Mg", 0.8936, 0.3951, 0.5317], ["O", 0.2783, 0.5648, 0.4383], ["O", 0.3896, 0.6492, 0.5479], ["Sc", 0.7073, 0.0206, 0.5062], ["O", 0.8612, 0.6526, 0.768], ["Sc", 0.922, 0.1536, 0.3747], ["Sc", 0.1203, 0.1001, 0.2863], ["O", 0.9171, 0.7159, 0.5336], ["O", 0.7437, 0.9786, 0.3411], ["Sc", 0.8587, 0.5979, 0.4592], ["O", 0.8556, 0.4345, 0.8545], ["Sc", 0.1079, 0.9844, 0.4083], ["O", 0.8561, 0.3422, 0.611], ["Sc", 0.2276, 0.9798, 0.675], ["O", 0.0307, 0.2171, 0.3009], ["Mg", 0.0138, 0.3807, 0.292], ["O", 0.1016, 0.4003, 0.5492], ["Sc", 0.5927, 0.5122, 0.3645], ["O", 0.8312, 0.2272, 0.4863], ["Sc", 0.9057, 0.8994, 0.5133], ["O", 0.2896, 0.0659, 0.2781], ["Mg", 0.5566, 0.9475, 0.675], ["O", 0.4253, 0.8227, 0.8664], ["Mg", 0.1643, 0.5026, 0.7568], ["O", 0.6345, 0.0227, 0.5834], ["O", 0.9485, 0.9791, 0.2298], ["O", 0.4873, 0.3222, 0.4119], ["Mg", 0.8144, 0.8895, 0.2899], ["O", 0.8084, 0.1292, 0.8153], ["O", 0.8643, 0.3909, 0.2557], ["O", 0.1106, 0.0497, 0.4864], ["O", 0.733, 0.1254, 0.693], ["Mg", 0.3194, 0.7153, 0.6252], ["O", 0.5202, 0.0651, 0.8099], ["Sc", 0.3238, 0.8288, 0.7946], ["Mg", 0.775, 0.6046, 0.5902], ["O", 0.0624, 0.7164, 0.3113], ["Sc", 0.4145, 0.1846, 0.3478], ["O", 0.7873, 0.5106, 0.3769], ["O", 0.2473, 0.82, 0.5029], ["O", 0.7171, 0.872, 0.8621], ["O", 0.4861, 0.845, 0.7489], ["O", 0.9967, 0.9337, 0.3327], ["Sc", 0.2643, 0.1604, 0.545], ["Mg", 0.9333, 0.5287, 0.7851], ["O", 0.2187, 0.1738, 0.3665], ["Mg", 0.7409, 0.3523, 0.3191], ["O", 0.1464, 0.9869, 0.5955], ["Sc", 0.2256, 0.3105, 0.6865], ["O", 0.2575, 0.9584, 0.7652], ["O", 0.9178, 0.7948, 0.4269], ["Mg", 0.6536, 0.507, 0.7511], ["O", 0.0019, 0.1684, 0.6661], ["Mg", 0.0589, 0.4588, 0.6296], ["Mg", 0.978, 0.9867, 0.6332], ["Sc", 0.7087, 0.2488, 0.8322], ["O", 0.9076, 0.0615, 0.5579], ["Sc", 0.5641, 0.9676, 0.3647], ["O", 0.5768, 0.0441, 0.4493], ["H", 0.9324, 0.0377, 0.2042], ["H", 0.0829, 0.6373, 0.3192], ["H", 0.848, 0.4045, 0.2172], ["H", 0.54, 0.3768, 0.2587], ["H", 0.1204, 0.2705, 0.8852], ["H", 0.4083, 0.728, 0.872], ["H", 0.4969, 0.243, 0.8833], ["H", 0.9439, 0.7219, 0.8992]]}, "definitions": "The barrier for holes is the channel's valence edge less the insulator's, and that for electrons is the insulator's conduction edge less the channel's. By our own rule, the glass's valence edge passes over one filled level for every 20 anions, which in oxides usually puts it 0.2 to 0.7 eV under the highest, and with nitrogen can put it further. Its conduction edge passes over up to as many empty levels that are spread over fewer than ten atoms.", "run_times": ["r²SCAN and HSE06 on the channel in our DFT code, 2 runs (3 to 12 atoms): 22 to 28 s each on 16 vCPUs (AMD EPYC, Intel Xeon).", "melt, quench and vibrations of the glass with PET-MAD, 6 runs (117 atoms): 1,901 to 2,045 s each on 4 vCPUs (AMD EPYC).", "r²SCAN relaxation of the glass in our DFT code, 6 runs (117 atoms): 92 to 457 s each on 16 vCPUs (AMD EPYC, Intel Xeon).", "levels of the glass in our DFT code, once with HSE06 and twice with dielectric-dependent PBE0, 6 runs (117 atoms): 309 to 605 s each on 16 vCPUs (AMD EPYC, Intel Xeon).", "melt and quench of the film with PET-MAD, 16 runs (138 atoms): 1,009 to 2,768 s each on 4 vCPUs (AMD EPYC, Intel Xeon).", "relaxation of the sheet on the film with PET-MAD and D3, 16 runs (174 atoms): 418 to 771 s each on 4 vCPUs (AMD EPYC).", "r²SCAN+rVV10 relaxation of the stack in our DFT code, 16 runs (174 atoms): 67 to 212 s each on 16 vCPUs (AMD EPYC, Intel Xeon)."]}